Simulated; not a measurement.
{"formula": "AgScP2S6", "space_group": "P-31c", "property": "band gap", "method": {"name": "HSE06, without phonons or spin–orbit coupling, but for the values that name the coupling", "program": "dft", "known_error": "In our tests on 80 compounds of Cu or Ag, HSE06 missed the measured gap by 0.35 eV on average, and was usually too narrow."}, "notes": ["HSE06's band edges were sought on its k-mesh, at points where the ground state's bands lie at or near their edges, and where its own levels pointed to a narrower gap. So a place that symmetry doesn't fix is usually taken from those bands, and is only rough.", "Coordinates of k are in the reciprocal axes of the conventional cell."], "structure": {"cell": {"a": 6.163, "c": 12.914}, "sites": [["Ag", "2c", "1/3", "2/3", 0.25], ["Sc", "2a", 0, 0, 0.25], ["P", "4f", "1/3", "2/3", 0.6644], ["S", "12i", 0.0303, 0.3383, 0.621]], "relaxed_in": "r²SCAN+rVV10", "starting_structure": "a measured one from the Crystallography Open Database"}, "values": {"band_gap_eV": 2.96, "gap_type": "indirect, but nearly direct", "valence_top_at": "near k = (0.23, 0.23, 0.14)", "conduction_bottom_at": "near k = (0.39, 0.22, 0.16)", "least_direct_gap_eV": 2.99, "least_direct_gap_at": "near k = (0.26, 0.26, 0.1)", "band_gap_with_spin_orbit_eV": 2.95}, "ground_state": {"method": "r²SCAN+rVV10", "program": "dft", "energy_above_hull_meV_per_atom": 0, "band_gap_eV": 2.15, "magnetic_order": "none"}, "notes_on_the_results": {"notes": ["At their nearest, the two edges' k-points lie 0.19 Å⁻¹ apart.", "The gap with spin–orbit coupling is HSE06's, less the 0.01 eV that the coupling takes from the gap in r²SCAN on this structure."]}, "run_times": {"this_property": ["HSE06 single point with band energies (20 atoms, 32 k-points, bands at 4 k-points): 2.3 min on 16 vCPUs (AMD EPYC).", "r²SCAN single point, 2 runs (20 atoms): 4 s (32 k-points) and 8 s (108 k-points) on 4 vCPUs (AMD EPYC).", "r²SCAN single point with band energies, 3 runs (20 atoms, 32 k-points): from 4 s (bands at 26 k-points) to 12 s (bands at 39 k-points) on 16 vCPUs (AMD EPYC), summing to 23 s.", "r²SCAN+SOC single point with band energies (20 atoms, 32 k-points, with a search for the band edges): 10 min on 16 vCPUs (AMD EPYC).", "Together these used 3.4 vCPU-hours.", "Of these, the runs added for a study of the band edges with spin–orbit coupling used 2.8 vCPU-hours."]}}